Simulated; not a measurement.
{"step": "Ta((CH3)3CN)(N(CH3)2)3* → Ta((CH3)3CN)(CH3NCH2)(N(CH3)2)2* + H*", "face": "TaSi₂(10-12)", "about": "Part of a network of reactions for the thermal atomic layer deposition of TaSi2 on itself. The slab was cut from the crystal at rev-vdW-DF2's lattice (a = 4.800, c = 6.586 Å), and is 7.6 Å thick, with its lowest 52% of atoms held and Si outermost. In rev-vdW-DF2 it had the lowest surface energy of 24 endings of 6 low-index faces that aren't polar, each in its smallest cell, at chemical potentials midway between those of the film's equilibria with its two neighbouring solids. In rev-vdW-DF2's tests of this slab with Cl, CO and an adatom, a finer k-mesh than the energies' moved an energy of adsorption by up to 0.009 eV (0.6%), a wider cell (where the site was the same) by 0.01 eV (0.7%), and more held layers by 0.06 eV (3.8%), where the percentages are of those energies' mean size.", "method": "Plane-wave PAW DFT in our DFT code. rev-vdW-DF2 made the structures and vibrations, from starts that learned potentials proposed, and r²SCAN+rVV10, optB88-vdW and RPBE are single points on those structures. optB88-vdW is close kin to rev-vdW-DF2, so their agreement shows little, and RPBE has no dispersion, so it binds large fragments too weakly. A star marks what is adsorbed. Each fragment is alone in its cell on a clean face, where a film that grows is crowded and rough. Energies are electronic, with no zero-point energy unless they say so. The slab is Ta36Si80, with its lowest 60 atoms held, in a cell of 2.04 nm² by 27.5 Å, with a dipole correction. Its k-mesh is 2×2 shifted for structures and 2×2 shifted for energies, which are extrapolated from a Gaussian smearing of 0.2 eV. Each energy had a search for lower electronic states. rev-vdW-DF2's also tested for a magnet, and the other methods have spin only where it found one. Wavenumbers are with the slab held still, so by the reduced mass the stretch of a bond to one of its atoms is too low, by up to about half where that atom is much the lighter. Reactants and products are each at their lowest found, and apart, from runs that aren't among those timed here. For a metal complex that any cycle doses, a whole silane, H2, O2, O3 and N2O, that is only among the forms in which it lands from the gas. Free molecules and solids were relaxed in rev-vdW-DF2 too, in cells and meshes of their own, and each method has one cutoff for them and the slab. Atoms count as bonded within 1.22 times the sum of their covalent radii plus 0.1 Å, and hollows of different stacking aren't told apart.", "search": "The learned potential PET-MAD began 18 scans and 40 guesses with the bonds half made, and refined the lowest, which it also tried at 24 other places. Another learned potential climbed from 32 copies of the lowest tops. DFT tried 4 of the lowest paths, and a lower one may exist. Moves between sites and conformers are taken to be faster than the step. One calculator jumped between all these structures, which is the likely cause of any warning on its trajectory's energy.", "known_errors": ["Against 15 barriers of small molecules on Ru, Rh, Ir and NiAl, derived from measurements (three are those of functionals that match molecular beams, one of them RPBE), the mean absolute error was 0.41 eV (46% of the mean size) in rev-vdW-DF2, 0.50 (55%) in r²SCAN+rVV10, 0.35 (39%) in optB88-vdW and 0.16 (18%) in RPBE. On average rev-vdW-DF2 put the 7 from the gas 0.56 eV (77%) too low, the 5 splittings on the surface 0.29 eV (31%) too low and the 3 recombinations 0.28 eV (22%) too high. In rev-vdW-DF2, 29 differences between them of over 0.2 eV (0.87 on average) were 58% off, and 86% had the right sign. So rev-vdW-DF2 missed our pass mark (0.2 eV and 25%, with differences under 50% off and 85% right in sign). RPBE met it. Trends between faces are barely tested. No measured case had a halogen, a precursor or a large ligand, or was on Mo or a silicide.", "In all 26 whole reactions that were checked against tabulated enthalpies (of metal halides, carbonyls and RuO₄), all four methods put the way from the gaseous precursor to the film too far uphill, by a mean 1.6 to 1.9 eV a molecule (47% to 57% of the mean size). Their spread doesn't show this error, and how it's shared among the steps is unknown.", "A random 162 steps were searched again on PET-MAD alone, about three times as hard and from another seed. In rev-vdW-DF2 its top was over 0.1 eV lower (about 14% of a typical barrier) in 24, and that much higher in 11. Only 10 of the lower ones were converged saddles that lead to the products, and those were at most 0.5 eV lower.", "As a test of the program alone, VASP made r²SCAN+rVV10 single points on the same structures for 1099 steps of smaller fragments without spin. Its barriers differed from our DFT code's by a mean 0.004 eV (0.6% of their mean size), and by at most 0.03."], "outcome": "The top is a saddle that was converged on DFT's forces, with a negative curvature along its mode. DFT relaxations from its two sides gave the structures before and after it. Those could stop at 0.05 eV/Å, so either may be a shelf and no true minimum.", "top_above_the_reactants_eV": {"rev-vdW-DF2": 1.22, "r²SCAN+rVV10": 1.41, "optB88-vdW": 1.34, "RPBE": 1.67, "range": "0.45 eV, 32% of their mean size (0.19 eV without RPBE)"}, "top_above_the_free_molecule_eV": {"rev-vdW-DF2": -1.07, "r²SCAN+rVV10": -1.17, "optB88-vdW": -1.06, "RPBE": 1.86, "range": "3.03 eV, 235% of their mean size (0.11 eV without RPBE)", "signs": "differ, but only by RPBE's"}, "reaction_energy_eV": {"rev-vdW-DF2": -0.18, "r²SCAN+rVV10": -0.25, "optB88-vdW": -0.1, "RPBE": 0.03, "range": "0.28 eV, 200% of their mean size (0.15 eV without RPBE)", "signs": "too near zero to tell"}, "rates": {"about": "By transition-state theory, at kT/h over the highest in free energy of the top and the two sides, with no tunnelling, diffusion or count of equivalent paths. Where two fragments meet, a constant is per site, and is to be multiplied by both coverages. The adsorbate's atoms vibrate harmonically on a rigid slab, with imaginary modes and those under 50 cm⁻¹ raised to that, which understates the entropy of what is loosely bound.", "°C": [200, 300, 400], "forward": {"rev-vdW-DF2_zero_point_change_to_the_top_eV": -0.2, "rev-vdW-DF2_prefactor_over_the_top_at_300_°C_per_s": "1.9e+12", "log10_rate_constant_per_s": {"rev-vdW-DF2": [1.4, 3.3, 4.7], "r²SCAN+rVV10": [-0.6, 1.7, 3.3], "optB88-vdW": [0.1, 2.3, 3.8], "RPBE": [-3.4, -0.6, 1.4], "range": [4.8, 3.9, 3.3], "range_without_RPBE": [2.0, 1.6, 1.4]}}, "backward": {"rev-vdW-DF2_zero_point_change_to_the_top_eV": -0.05, "rev-vdW-DF2_prefactor_over_the_top_at_300_°C_per_s": "2.8e+12", "log10_rate_constant_per_s": {"rev-vdW-DF2": [-2.0, 0.6, 2.4], "r²SCAN+rVV10": [-4.7, -1.7, 0.4], "optB88-vdW": [-2.5, 0.2, 2.0], "RPBE": [-4.6, -1.6, 0.6], "range": [2.7, 2.3, 2.0], "range_without_RPBE": [2.7, 2.3, 2.0]}}, "from_the_gas": {"about": "Of an ideal gas that is trapped at every collision, and then either leaves or takes this step, on 15 sites a nm².", "collisions_per_site_and_s_at_10_Pa": [4100.0, 3700.0, 3500.0], "log10_chance_per_collision": {"rev-vdW-DF2": [0.0, -0.2, -1.2], "r²SCAN+rVV10": [0.0, 0.0, -0.5], "optB88-vdW": [0.0, -0.2, -1.2], "RPBE": [-29.0, -25.6, -23.1], "range": [29.0, 25.6, 22.6], "range_without_RPBE": [0.0, 0.2, 0.7]}}}, "in_rev-vdW-DF2": {"apart": {"Ta((CH3)3CN)(N(CH3)2)3*": "Ta to 2 Si and 1 Ta; N to 1 Si (×2)", "Ta((CH3)3CN)(CH3NCH2)(N(CH3)2)2*": "Ta to 1 Si and 1 Ta; C to 1 Si; N to 1 Ta; N to 1 Si", "H*": "H to 1 Si and 1 Ta"}, "along_the_path": {"before": {"eV_against_the_top_on_the_structures_mesh": -1.1, "parting_C34–H37_Å": 1.1, "bonded": "Ta to 2 Si and 1 Ta; N to 1 Ta; N to 1 Si"}, "top": {"eV_against_the_top_on_the_structures_mesh": 0.0, "parting_C34–H37_Å": 1.58, "bonded": "Ta to 2 Si and 1 Ta; N to 1 Ta; C to 1 Ta; H to 2 Ta; N to 1 Si"}, "after": {"eV_against_the_top_on_the_structures_mesh": -0.4, "parting_C34–H37_Å": 2.27, "bonded": "Ta to 2 Si and 1 Ta; N to 1 Ta; C to 1 Ta; H to 2 Ta; N to 1 Si"}}, "at_the_top": {"bonds_to_the_slab_Å": {"Ta1–Si(s)": [3.0, 3.11], "Ta1–Ta(s)": [3.35], "N20–Ta(s)": [2.38], "C34–Ta(s)": [2.46], "H37–Ta(s)": [1.89, 2.2], "N38–Si(s)": [1.84]}, "own_bonds_Å": {"C2–C6": 1.54, "C6–C7": 1.54, "C6–C11": 1.54, "Ta1–N15": 1.79, "C6–N15": 1.46, "Ta1–N20": 2.18, "C16–N20": 1.48, "N20–C21": 1.48, "Ta1–N29": 1.99, "C25–N29": 1.46, "N29–C30": 1.46, "Ta1–N38": 2.33, "C34–N38": 1.48, "N38–C39": 1.49}, "bader_charge_e": -0.79, "bader_charges_e": {"Ta1": 2.16, "C2": 0.03, "C6": 0.39, "C7": 0.02, "C11": 0.01, "N15": -1.15, "C16": 0.28, "N20": -1.18, "C21": 0.3, "C25": 0.3, "N29": -1.1, "C30": 0.34, "C34": 0.02, "N38": -1.41, "C39": 0.29}, "work_function_eV": {"clean": 4.95, "with_it": 3.96}, "d_band_centre_of_the_bonded_atoms_when_clean_eV": 0.6, "largest_move_of_a_slab_atom_Å": 0.23, "wavenumbers_cm-1": "1049i 39 47 59 72 74 75 82 113 136 145 159 175 182 184 200 208 225 229 237 256 260 270 277 285 291 298 309 321 326 333 359 360 370 378 380 446 466 506 513 517 524 543 551 626 712 789 873 891 892 896 924 940 996 1002 1005 1011 1022 1060 1061 1075 1082 1100 1111 1115 1119 1124 1129 1177 1186 1191 1192 1203 1226 1331 1334 1364 1370 1378 1381 1397 1401 1405 1409 1414 1418 1420 1423 1429 1431 1432 1434 1436 1438 1440 1447 1454 1454 1463 1539 2820 2872 2875 2881 2912 2913 2924 2927 2927 2928 2931 2936 2942 2972 2980 2993 2999 3001 3001 3005 3008 3011 3014 3019 3066 3117", "structure_Å": "Ta1 0.00 0.00 2.02; C2 0.51 2.69 5.01; H3 1.15 1.90 5.43; H4 -0.54 2.47 5.24; H5 0.78 3.64 5.49; C6 0.72 2.81 3.49; C7 2.20 3.17 3.23; H8 2.40 3.26 2.16; H9 2.87 2.41 3.65; H10 2.43 4.14 3.70; C11 -0.18 3.93 2.96; H12 -1.22 3.81 3.31; H13 -0.18 3.95 1.86; H14 0.18 4.91 3.32; N15 0.39 1.54 2.85; C16 1.89 -2.31 2.40; H17 1.71 -2.26 3.49; H18 2.85 -2.84 2.23; H19 1.10 -2.93 1.94; N20 1.95 -0.95 1.82; C21 3.10 -0.31 2.50; H22 3.20 0.74 2.19; H23 4.04 -0.83 2.24; H24 2.96 -0.34 3.59; C25 -1.23 -2.42 3.42; H26 -2.29 -2.47 3.74; H27 -1.16 -2.80 2.39; H28 -0.65 -3.12 4.07; N29 -0.71 -1.06 3.55; C30 -0.83 -0.64 4.94; H31 -0.43 0.37 5.08; H32 -1.88 -0.67 5.28; H33 -0.26 -1.33 5.60; C34 -3.09 -0.68 1.08; H35 -4.08 -0.44 1.52; H36 -2.77 -1.62 1.55; H37 -3.96 -0.52 -0.23; N38 -2.17 0.46 1.31; C39 -2.76 1.47 2.23; H40 -2.72 1.09 3.27; H41 -3.81 1.67 1.96; H42 -2.19 2.40 2.16; Ta(s) 1.92 -0.91 -0.56; Si(s) -1.70 1.01 -0.38; Si(s) -0.42 -2.11 -0.07; Ta(s) -2.73 -1.59 -1.18; Ta(s) -5.69 -0.44 -1.58"}}, "notes": ["Ta((CH3)3CN)(N(CH3)2)3* is taken as it lands from the gas, with no full bond from its Ta to the slab. A form with one may be much lower, and may be the one in which it lands on another face.", "Whatever has over nine atoms other than H is in a wider cell than the rest. Each energy is taken against its own cell's clean slab.", "In RPBE the reactant lies above the free molecule at this structure, so that method's rates here mean little."], "run_times": ["a search for a fragment's poses with the learned potential PET-MAD (158 atoms): 2,536 s on 16 vCPUs (AMD EPYC).", "a search for a step's saddles with the learned potential PET-MAD (158 atoms): 1,915 s on 16 vCPUs (AMD EPYC).", "rev-vdW-DF2 search for a saddle and its ends in our DFT code, with the learned potential PET-MAD choosing the steps, 2 runs (158 atoms): 2,634 to 3,394 s each on 16 vCPUs (AMD EPYC, Intel Xeon).", "rev-vdW-DF2 relaxation of a slab in our DFT code (116 atoms): 125 s on 16 vCPUs (AMD EPYC).", "rev-vdW-DF2 single point on a slab in our DFT code, with a search for lower electronic states, 3 runs (116 to 158 atoms): 71 to 527 s each on 16 vCPUs (AMD EPYC).", "r²SCAN+rVV10 single point on a slab in our DFT code, with a search for lower electronic states, 2 runs (116 to 158 atoms): 283 to 377 s each on 16 vCPUs (AMD EPYC, Intel Xeon).", "optB88-vdW single point on a slab in our DFT code, with a search for lower electronic states, 2 runs (116 to 158 atoms): 76 to 517 s each on 16 vCPUs (Intel Xeon).", "RPBE single point on a slab in our DFT code, with a search for lower electronic states, 2 runs (116 to 158 atoms): 64 to 86 s each on 16 vCPUs (AMD EPYC).", "searches for saddles and their ends with a learned potential, and not DFT (158 atoms): 13 s on one shared H100.", "rev-vdW-DF2 force constants of an adsorbate by finite differences in our DFT code, 7 runs (158 atoms): 1,916 to 5,412 s each on 16 vCPUs (AMD EPYC, Intel Xeon)."]}